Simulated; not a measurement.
{"formula": "Pb2MgWO6", "space_group": "Pnma", "property": "orbital make-up of the electronic states", "method": {"name": "r²SCAN, with Löwdin's projections of the states", "program": "our DFT code", "known_error": "In our tests on 61 crystals, our DFT code and VASP agreed within 0.05 eV on a centre and 1 point on a share nine times in ten, but another choice of orbitals often changes a share by 10 to 60% of itself, and typically moves a centre by 0.1 eV, or by 0.3 for an early metal's d and 0.7 for a metal's p."}, "notes": ["Our DFT code projects the states on free atoms' orbitals, made orthogonal by Löwdin's method, and our own script averages over energy, so counts and shares are approximate.", "A shell's centre is the mean energy of the middle 80% of its filled states, over all its element's atoms, and its marks are the means around their 10% and 90% points. Its count includes its share of the bonds, so a formally empty shell has one too.", "What a shell has below the lowest energy that is counted, as in the 2s bands of N, O and F, is left out, so its count can be short.", "Energies are from the valence-band top, and states are counted down to −12 eV, or −17 for Pb 6s. A shell may have gaps between its marks, so its centre is a mean and needn't be a level. Weight in a distant band can pull a mark far out, and the centre too.", "The shares of the highest filled and the lowest empty state are means over any states that are degenerate with them. Those within 0.3 eV can differ, since a flatter band nearby can outweigh that state.", "The rest of the states lies in shells that aren't named, such as most elements' outer s, or in no orbital, as between the atoms. Most metals' empty p shells aren't projected on, so their neighbours' counts and shares take in part of that weight.", "These states are calculated without spin–orbit coupling, which would split Pb 6p and W 5d.", "The remaining notes are on the crystal's structure and ground state.", "The gap in r²SCAN is typically 20 to 30% too narrow, by our tests."], "structure": {"cell": {"a": 11.493, "b": 7.916, "c": 5.738}, "sites": [["Pb", "8d", 0.1473, 0.0067, 0.2093], ["Mg", "4c", 0.3789, 0.25, 0.2462], ["W", "4c", 0.1135, 0.25, 0.7434], ["O", "4c", 0.0026, 0.25, 0.9845], ["O", "4c", 0.01, 0.25, 0.5055], ["O", "4c", 0.2358, 0.25, 0.0275], ["O", "4c", 0.2501, 0.25, 0.5406], ["O", "8d", 0.1341, 0.0102, 0.7732]], "relaxed_in": "r²SCAN", "starting_structure": "a measured one from the Crystallography Open Database"}, "values": {"filled_shells": {"Pb 6s": {"electrons_per_atom": 1.9, "centre_eV": -5.59, "lower_mark_eV": -7.6, "upper_mark_eV": -0.8}, "Pb 6p": {"electrons_per_atom": 0.9, "centre_eV": -3.21, "lower_mark_eV": -5.6, "upper_mark_eV": -0.9}, "W 5d": {"electrons_per_atom": 3.0, "centre_eV": -4.75, "lower_mark_eV": -6.5, "upper_mark_eV": -2.8}, "O 2p": {"electrons_per_atom": 5.0, "centre_eV": -2.73, "lower_mark_eV": -5.5, "upper_mark_eV": -0.9}}, "shares_within_0.3_eV_of_the_valence_band_top_percent": {"O 2p": 70, "Pb 6s": 23, "Pb 6p": 5, "W 5d": 1, "the rest": 1}, "shares_within_0.3_eV_of_the_conduction_band_bottom_percent": {"W 5d": 62, "O 2p": 18, "Pb 6p": 18, "the rest": 2}, "shares_of_the_highest_filled_state_percent": {"O 2p": 69, "Pb 6s": 25, "Pb 6p": 5, "the rest": 1}, "shares_of_the_lowest_empty_state_percent": {"W 5d": 67, "Pb 6p": 18, "O 2p": 13, "the rest": 2}}, "ground_state": {"method": "r²SCAN", "program": "our DFT code", "energy_above_hull_meV_per_atom": 0, "magnetic_order": "none"}, "run_times": {"this_property": ["Our DFT code, r²SCAN single point with density of states (40 atoms, 60 k-points, 350-point k-mesh for the density of states): 86 s on 16 vCPUs (AMD EPYC)."]}}